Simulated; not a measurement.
{"formula": "ZrRuP", "space_group": "P-62m", "property": "Bader charges", "method": {"name": "r²SCAN, with Bader's analysis of the density", "program": "our DFT code", "known_error": "In our tests on over 100 crystals, our DFT code's and VASP's mean charges of an element differed by 0.01 e in the median, and by about 0.3 e at most, in perchlorates, where our DFT code's match a calculation with all the electrons."}, "notes": ["Sites are numbered by element in the order of the structure's list, and are given only where an element's atoms differ by 0.05 e or more.", "A Bader charge is not an oxidation state: in a salt it's usually smaller, and in an alloy it also counts how the atoms share the space.", "Our own script averages the atoms' charges, and gives any maximum of the density on a bond between two like atoms of a non-metal or metalloid to those atoms.", "Electrons between the atoms, as in an electride, count as an atom's unless the density has a maximum there.", "The remaining notes are on the crystal's structure and ground state.", "A real form can lie above another if it is made at high pressure or temperature. DFT can also misrank two forms, as r²SCAN puts rutile above anatase, and hcp Co above bcc."], "caution": "The crystal's structure or ground state is in some doubt; see the notes after the results.", "values": {"mean_charges_e": {"Zr": 1.66, "Ru": -0.49, "P": -1.17}, "charges_of_unlike_sites_e": {"P1": -0.78, "P2": -1.36}, "mean_basin_volumes_Å3": {"Zr": 12.8, "Ru": 16.5, "P": 16.4}}, "structure": {"cell": {"a": 6.443, "c": 3.811}, "sites": [["Zr", "3f", 0.4165, 0, 0], ["Ru", "3g", 0.7552, 0, 0.5], ["P", "1a", 0, 0, 0], ["P", "2d", "1/3", "2/3", 0.5]], "relaxed_in": "r²SCAN", "starting_structure": "a calculated one from the Materials Project"}, "ground_state": {"method": "r²SCAN", "program": "our DFT code", "energy_above_hull_meV_per_atom": 17, "magnetic_order": "none"}, "notes_on_the_results": {"notes": ["The remaining notes are on the crystal's structure and ground state.", "The crystal lies 17 meV per atom above another structure of this formula, one from the Materials Project in space group Pnma."]}, "run_times": {"this_property": ["Our DFT code, r²SCAN single point with Bader charges (9 atoms, 832 k-points): 19 s on 4 vCPUs (AMD EPYC)."]}}